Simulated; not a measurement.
{"formula": "CuAlSnSe4", "space_group": "I-4", "property": "point defect", "of": {"defect": "Co on Sn's site"}, "method": {"name": "r²SCAN+rVV10 supercell at one k-point, searched from several starting structures in PBEsol, corrected for its size, and set against HSE06's band edges", "program": "VASP 6.6.1, with our DFT code for the band edges and the permittivity, and pydefect 0.10.1 for the correction", "known_error": "Twenty-nine levels of Ti to Cu, nearly all in tetrahedral semiconductors, were 0.2 eV from measured ones on average, but both in gaps of over 3.5 eV were 0.8 too high; formation energies were 0.5 eV off for Schottky and Frenkel pairs, nearly all in halides, and a like calculation of neutral oxygen vacancies was 0.8 eV off."}, "notes": ["Charges from +1 to −3 were calculated, in a supercell of 56 atoms whose images lie 11.1 Å apart. There, at one mean-value k-point, away from Γ, VASP relaxed 23 defect structures with PBEsol, and then, with r²SCAN+rVV10, the best at each charge that the defect held. A relaxation stops, often at its first step in the second functional, once it is predicted to gain under 4 meV more in the first or 8 meV in the second, and that gain is counted. One that runs out of steps may have up to 50 meV left. The size correction (after Kumagai and Oba) uses a static permittivity of 10.0 to 11.6 by axis.", "Where Co has a partly filled d or f shell, its levels are less sure, since r²SCAN misplaces such a shell.", "The remaining notes are on the crystal's structure and ground state.", "r²SCAN+rVV10 puts Cu's and Ag's filled d levels too high, so such a compound's gap is typically 0.6 to 1.1 eV too narrow, and can close."], "caution": "Some of these results are doubtful; see the notes after them.", "values": {"host_band_gap_eV": 1.59, "stable_charges": [1, 0, -1, -2], "transition_levels": [{"charges": "+1/0", "above_valence_band_eV": 0.25, "below_conduction_band_eV": 1.34}, {"charges": "0/-1", "above_valence_band_eV": 0.53, "below_conduction_band_eV": 1.06}, {"charges": "-1/-2", "above_valence_band_eV": 1.21, "below_conduction_band_eV": 0.38}], "formation_energy_with_fermi_level_at_valence_band_top_eV": {"+1": 1.2, "0": 1.45, "-1": 1.97, "-2": 3.18, "-3": 5.47}, "formation_energy_with_fermi_level_in_mid_gap_eV": 1.18, "growth_for_these_energies": {"favours_the_defect": "most", "chemical_potentials_from_elements_at_0_K_eV": {"Co": -1.09, "Sn": -1.33}, "in_equilibrium_with": ["the phases into which the crystal would decompose, in its place", "solid SnSe₂ from the Materials Project", "solid CoSe₂ from the Materials Project"]}, "unpaired_electrons": {"+1": 0, "0": 5, "-1": 4, "-2": 3}, "capture_of_a_carrier": {"charge_before": 0, "captures": "electron", "zero_phonon_line_eV": 1.06, "relaxation_energy_eV": 0.06, "mean_phonon_energy_meV": null, "huang_rhys_factor": null, "classical_barrier_to_nonradiative_capture_eV": null, "emission_peak_if_radiative_eV": 1.0, "emission_width_at_300_K_eV": 0.13}}, "structure": {"cell": {"a": 5.561, "c": 11.12}, "sites": [["Cu", "2a", 0, 0, 0], ["Al", "2b", 0, 0, 0.5], ["Sn", "2c", 0, 0.5, 0.25], ["Se", "8g", 0.2257, 0.2719, 0.6244]], "relaxed_in": "r²SCAN+rVV10", "starting_structure": "a calculated one from the Materials Project"}, "ground_state": {"method": "r²SCAN+rVV10", "program": "our DFT code", "energy_above_hull_meV_per_atom": 11, "magnetic_order": "none"}, "notes_on_the_results": {"notes": ["Aligned by the mean electrostatic potential, HSE06's valence-band top lies 0.49 eV below r²SCAN+rVV10's, and its conduction-band bottom 0.18 eV above r²SCAN+rVV10's, whose gap is 0.92 eV with the supercell's settings. These values leave out spin–orbit coupling, which narrows the ground state's gap by 0.04 eV. Unless it is said below, a deep level stays put while those edges move, so its depth changes by that edge's shift.", "At a charge of −1, with four unpaired electrons and 72% of the atoms' spin on one Co, it has 4 Se at 2.36 Å, where Sn had 4 Se at 2.56 Å. At a charge of −2, with three unpaired electrons and 88% of the atoms' spin on one Co, it has 4 Se at 2.40 Å, where Sn had 4 Se at 2.56 Å. At a charge of 0, with five unpaired electrons and 60% of the atoms' spin on one Co, it has 4 Se at 2.35 Å, where Sn had 4 Se at 2.56 Å. At a charge of +1, it has 4 Se at 2.25 Å, where Sn had 4 Se at 2.56 Å.", "These energies put the crystal 11 meV per atom above its competing phases of other formulas, which is within the functional's error, so it is taken as level with them, which narrows the chemical potentials' range or fixes them.", "At a charge of 0 the defect can capture an electron from the conduction-band bottom, which frees 1.06 eV. The atoms then move, by 0.8 amu^½ Å in mass-weighted distance, and give 0.06 eV to phonons, so the emission peaks at 1.00 eV. Of that relaxation, 0.03 eV is the correction for the cell's size, mostly for the ions' polarisation beyond it. The motion and its forces are only those within the cell. They relax too little within the cell for the phonons' energy to be told from noise, but by a classical estimate the band is 0.13 eV wide at half its height at 300 K. As it came, that energy is 32 meV, for a Huang–Rhys factor of 1.9, which is only for information. The two states' parabolas cross 4.0 eV up, which is the classical barrier to capture without light. Any error in HSE06's gap passes into these energies. This isn't the light of a transition within Co's own d or f shells, which wasn't calculated. With so little relaxation the barrier can't be told from noise either. In our tests in GaN, this method's emission peaks were 0.15 to 0.9 eV too low.", "At a charge of −3, where it isn't stable, the last carriers may be the band's own, which only so small a cell holds near the defect. The size correction reaches 1.6 eV, so the energy at a charge of −3 is less sure. The level (+1/0) lies inside r²SCAN's own valence band, and would leave the gap if it moved with that edge to HSE06's. Only the nearest neighbours are listed, so longer bonds may be left out."]}, "run_times": {"this_property": ["Our DFT code, r²SCAN single point, 2 runs (7 atoms): 9 s (4×4×4 k-mesh) and 14 s (245 k-points) on 4 vCPUs (AMD EPYC).", "Our DFT code, r²SCAN single point with band energies, 2 runs (7 atoms, 128 k-points): 9 s (bands at 3 k-points) and 23 s (bands at 126 k-points) on 4 vCPUs (AMD EPYC).", "Our DFT code, HSE06 single point with band energies (7 atoms, 5×5×5 k-mesh, bands at 2 k-points): 74 s on 16 vCPUs (Intel Xeon).", "Our DFT code, r²SCAN single point with band energies (7 atoms, 128 k-points, bands at 4 k-points): 13 s on 4 vCPUs (Intel Xeon).", "Our DFT code, r²SCAN DFPT Γ-point phonons, permittivity and Born charges with their ground state (7 atoms, 128 k-points, 432-point k-mesh for the density and further k-points of its own for the field's response): 2.2 min on 16 vCPUs (Intel Xeon).", "pydefect, finite-size charge corrections, 27 runs: 1 to 3 s each on 4 vCPUs (AMD EPYC), summing to 55 s.", "Its runs, timed or not, include those on the perfect crystal, and any on an element, but not those behind its hull of competing phases."]}}